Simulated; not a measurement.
{"formula": "MnFe2Se4", "space_group": "C2/m", "property": "plasma frequency and Fermi velocity", "method": {"name": "r²SCAN", "program": "The DFT code and BoltzTraP2 26.3.1", "known_error": "In our tests on 28 metals, its plasma frequencies missed the measured ones by 13% in the median and were mostly too high, most of all in the magnets Fe and FeSn, at 1.7 and 2.6 times the measured."}, "notes": ["BoltzTraP2 interpolated the bands from 11157 irreducible k-points. The sums over the Fermi surface are at 300 K, without spin–orbit coupling. The plasma frequency is Drude's, unscreened. All electrons are taken to have one mean free path λ, which isn't calculated. Correlations that make electrons heavier are left out.", "These are the figures of the magnetic order that is given, and can change much with that order.", "The remaining notes are on the crystal's structure and ground state.", "r²SCAN can give a metal moments that are too large, or that the real one lacks, and can choose the wrong order."], "caution": "Some of these results are doubtful; see the notes after them.", "structure": {"cell": {"a": 13.707, "b": 3.466, "c": 7.02, "beta": 116.25}, "sites": [["Mn", "2a", 0, 0, 0], ["Fe", "4i", 0.2302, 0, 0.157], ["Se", "4i", 0.127, 0, 0.7799], ["Se", "4i", 0.3703, 0, 0.7329]], "relaxed_in": "r²SCAN", "starting_structure": "a calculated one from the Alexandria database"}, "values": {"plasma_frequency_eV": 0.48, "rms_fermi_velocity_1e5_m_per_s": 1.6, "resistivity_times_mean_free_path_1e-16_ohm_m2": 390, "lowest_plasma_frequency_eV": 0.09, "highest_plasma_frequency_eV": 0.71, "resistivity_times_mean_free_path_along_best_axis_1e-16_ohm_m2": 202, "resistivity_times_mean_free_path_along_worst_axis_1e-16_ohm_m2": null}, "ground_state": {"method": "r²SCAN", "program": "dft", "energy_above_hull_meV_per_atom": 81, "magnetic_order": "antiferromagnetic"}, "notes_on_the_results": {"notes": ["The plasma frequency is 0.71 eV along b, 0.43 along a and 0.09 normal to the ab plane, with a root mean square of 0.48. On their own k-mesh, these sums have 0.075 states per eV and atom at the Fermi level.", "The resistivity times λ is 202 × 10⁻¹⁶ Ω m² along b, 387 along a and 6000 normal to the ab plane, with a harmonic mean of 390. A product of over 999 isn't given as a value, since it is only rough, and the k-mesh's noise can make it far too low.", "A plasma frequency under 0.2 eV may be mostly the k-mesh's noise.", "In this method it has few carriers, whose number rests on a slight overlap of the bands, so these figures are only rough.", "The remaining notes are on the crystal's structure and ground state.", "The ground state's bands, in r²SCAN, touch or overlap only slightly, and that functional can close a real gap."]}, "run_times": {"this_property": ["r²SCAN single point with band energies, 36 runs (14 atoms, 300 k-points, spin-polarised): from 35 s (bands at 472 k-points) to 2.9 min (bands at 620 k-points) on 16 vCPUs, summing to 51 min.", "BoltzTraP2, band interpolation and Boltzmann transport, 4 runs (14 atoms, 10 bands): from 3 s (80 irreducible k-points) to 9 s (1,418 irreducible k-points) on 4 vCPUs, summing to 20 s.", "BoltzTraP2, band interpolation and Boltzmann transport, 2 runs (14 atoms, 10 bands): 33 s (3,885 irreducible k-points) and 6.0 min (11,157 irreducible k-points) on 32 vCPUs.", "Together these used 17 vCPU-hours."]}}